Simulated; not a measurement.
{"formula": "AgV6O15", "space_group": "Cm", "property": "magnetic ground state among collinear orders", "method": {"name": "r²SCAN+U (U = 1 eV on V)", "program": "dft", "known_error": "On oxides and halides with a U in our tests, it told rightly whether a magnet has a net moment or is an antiferromagnet in 158 of 184, missed measured ordered moments by 0.3 μB on average, and gave an order to 10 of 11 that really have none. Its competing phases and elements may have used any of our builds. Put on one zero, their energies agreed within 0.13 meV per atom in nine of ten, but about one magnetic run in fifty ended in another state."}, "notes": ["The moments are spins alone, and a site's is that within a sphere whose radius is about 0.4 of its atom's shortest bond.", "A label such as V1 counts that element's sites, in the structure's order.", "The polarisation is averaged over about 0.1 eV."], "caution": "Some of these results are doubtful; see the notes after them.", "structure": {"cell": {"a": 15.401, "b": 3.591, "c": 10.058, "beta": 110.49}, "sites": [["Ag", "2a", -0.0008, 0, -0.0032], ["V", "2a", 0.1135, 0, 0.5188], ["V", "2a", 0.283, 0, 0.8113], ["V", "2a", 0.3384, 0, 0.5087], ["V", "2a", 0.6591, 0, 0.2989], ["V", "2a", 0.7057, 0, 0.9897], ["V", "2a", 0.8797, 0, 0.2836], ["O", "2a", 0.1103, 0, 0.675], ["O", "2a", 0.1813, 0, 0.3426], ["O", "2a", 0.2364, 0, 0.9732], ["O", "2a", 0.2634, 0, 0.6249], ["O", "2a", 0.364, 0, 0.3275], ["O", "2a", 0.3941, 0, 0.8828], ["O", "2a", 0.4376, 0, 0.6246], ["O", "2a", 0.5583, 0, 0.176], ["O", "2a", 0.5952, 0, 0.9307], ["O", "2a", 0.6322, 0, 0.4765], ["O", "2a", 0.7331, 0, 0.1774], ["O", "2a", 0.7531, 0, 0.8275], ["O", "2a", 0.8129, 0, 0.4577], ["O", "2a", 0.8885, 0, 0.1294], ["O", "2a", 0.9973, 0, 0.4041]], "relaxed_in": "r²SCAN+U (U = 1 eV on V)", "starting_structure": "a calculated one from the Materials Project"}, "values": {"magnetic_order": "ferromagnetic", "kind_of_order_is_decided_in_this_method": false, "net_moment_μB_per_formula_unit": 1.0, "magnetisation_T": 0.045, "site_moments_μB": {"V1": 0.14, "V2": 0.09, "V3": 0.14, "V4": 0.3, "V5": 0.1, "V6": 0.21, "O2": -0.04, "O4": -0.03, "O5": -0.03, "O7": -0.03, "O8": -0.05, "O11": -0.04, "O14": -0.04, "O15": -0.06}, "spin_polarisation_at_fermi_level_percent": 100, "whole_band_gap_of_the_insulating_spin_eV": 1.99, "list_of_orders": [{"order": "parallel spins", "energy_meV_per_magnetic_atom": 0}, {"order": "the ground state's order", "energy_meV_per_magnetic_atom": 0.5}, {"order": "spins opposed in all of the V3–V6 pairs at 3.12 Å, all of the V3–V4 pairs at 3.35 Å and none of the V4–V6 pairs at 3.45 Å", "energy_meV_per_magnetic_atom": 1.0}]}, "ground_state": {"method": "r²SCAN+U", "program": "dft", "energy_above_hull_meV_per_atom": 7}, "notes_on_the_results": {"notes": ["By their coarse meshes of k-points, the list's energies can be several meV off.", "The magnetic order is undecided, since the lowest states are too close to rank with confidence. One of them has a net moment of 0.6 μB per formula unit, and the values are for another. The pairs that O bridges at over 140° are V–O–V at 3.59 Å (145 to 152°).", "This is the lowest state found from 14 collinear starts. The list's distances and energies, per magnetic atom, are from rougher runs with fewer k-points, on the structure relaxed from parallel spins. The list leaves out further states, from +2.1 up. The atoms that count as magnetic here are 1/3 of the V.", "The electrons with a U may settle in several states, and this is the lowest that a search found in this cell.", "The ground state's Fermi level lies about 0.6 eV above a gap of about 0.9 eV, with 1 electron between them for every 22 atoms. It is a half-metal, with its gap in the minority spin.", "The crystal comes out as a metal with its U, which suits insulators: a U favours moments, and an order of charges or orbitals that would open a gap can be missed."]}}